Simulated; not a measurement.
{"formula": "Sr2IrCuC", "space_group": "P4/mmm", "property": "plasma frequency and Fermi velocity", "method": {"name": "r²SCAN", "program": "The DFT code and BoltzTraP2 26.3.1", "known_error": "In our tests on 28 metals, its plasma frequencies missed the measured ones by 13% in the median and were mostly too high, most of all in the magnets Fe and FeSn, at 1.7 and 2.6 times the measured."}, "notes": ["BoltzTraP2 interpolated the bands from 180 irreducible k-points. The sums over the Fermi surface are at 300 K, without spin–orbit coupling. The plasma frequency is Drude's, unscreened. All electrons are taken to have one mean free path λ, which isn't calculated. Correlations that make electrons heavier are left out."], "values": {"plasma_frequency_eV": 4.22, "rms_fermi_velocity_1e5_m_per_s": 6.71, "resistivity_times_mean_free_path_1e-16_ohm_m2": 19.5, "lowest_plasma_frequency_eV": 2.1, "highest_plasma_frequency_eV": 6.68, "resistivity_times_mean_free_path_along_best_axis_1e-16_ohm_m2": 8.05, "resistivity_times_mean_free_path_along_worst_axis_1e-16_ohm_m2": 67.3}, "structure": {"cell": {"a": 5.459, "c": 3.835}, "sites": [["Sr", "2e", 0, 0.5, 0.5], ["Ir", "1a", 0, 0, 0], ["Cu", "1c", 0.5, 0.5, 0], ["C", "1b", 0, 0, 0.5]], "relaxed_in": "r²SCAN", "starting_structure": "a calculated one from the Alexandria database"}, "ground_state": {"method": "r²SCAN", "program": "dft", "energy_above_hull_meV_per_atom": 95, "magnetic_order": "none"}, "notes_on_the_results": {"notes": ["The plasma frequency is 2.10 eV in the ab plane and 6.68 along c, with a root mean square of 4.22. On their own k-mesh, these sums have 0.35 states per eV and atom at the Fermi level.", "The resistivity times λ is 67.3 × 10⁻¹⁶ Ω m² in the ab plane and 8.05 along c, with a harmonic mean of 19.5."]}, "run_times": {"this_property": ["r²SCAN single point with band energies, 3 runs (5 atoms, 350 k-points): from 10 s (bands at 80 k-points) to 15 s (bands at 320 k-points) on 4 vCPUs (AMD EPYC), summing to 36 s.", "BoltzTraP2, band interpolation and Boltzmann transport, 2 runs (5 atoms, 5 bands): 6 s (80 irreducible k-points) and 6 s (180 irreducible k-points) on 4 vCPUs (AMD EPYC).", "Together these used 3.2 vCPU-minutes."]}}